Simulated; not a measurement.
{"formula": "CuGaTe2", "space_group": "I-42d", "property": "the gap and the moments in a hybrid functional", "method": {"name": "a hybrid functional, starting from the crystal as relaxed in r²SCAN+rVV10", "program": "dft", "settings": {"hybrid": "B3LYP"}, "run_in": "B3LYP", "as_run": ["The DFT code calculated the crystal as relaxed in r²SCAN+rVV10, with no atom moved, in B3LYP, which has 20% exact exchange at every range, with parameters fitted to molecules."], "in_general": "Bands and any moments are made self-consistent in the hybrid from the ground state's magnetic order, with atoms held and without spin–orbit coupling. The less a crystal screens, the more exact exchange it needs. In our tests against 125 nonmagnetic solids' measured gaps, HSE06 was mostly nearer where PBE0 gave under 5 eV, which averaged 0.5 too wide. PBE0 was nearer above. Beyond 6.5 eV both fell short. The DFT code gives the levels and the moments, and our own scripts find the band edges among them.", "caveats": ["Spin–orbit coupling, which is left out, may narrow this gap. In our tests on 257 tellurides, pooled over methods from PBE and r²SCAN to hybrids and G₀W₀, it took 0.2 eV off the gap in the median, and up to 0.6."]}, "notes": ["The DFT code calculated the crystal as relaxed in r²SCAN+rVV10, with no atom moved, in B3LYP, which has 20% exact exchange at every range, with parameters fitted to molecules."], "values": {"band_gap_by_B3LYP_in_eV": 1.57}, "structure": {"cell": {"a": 6.002, "c": 11.954}, "sites": [["Cu", "4a", 0, 0, 0], ["Ga", "4b", 0, 0, 0.5], ["Te", "8d", 0.2382, 0.25, 0.125]], "relaxed_in": "r²SCAN+rVV10", "starting_structure": "a calculated one from the Materials Project"}, "notes_on_the_results": {"notes": ["Band gap (B3LYP): 1.57 eV, direct, at Γ. Spin–orbit coupling, which is left out, may narrow this gap. In our tests on 257 tellurides, pooled over methods from PBE and r²SCAN to hybrids and G₀W₀, it took 0.2 eV off the gap in the median, and up to 0.6. r²SCAN+rVV10's own gap is 0.78 eV, and direct."]}, "run_times": {"this_calculation": ["B3LYP single point (8 atoms, 75 k-points): 99 s on 16 vCPUs (Intel Xeon).", "B3LYP single point with band energies (8 atoms, 75 k-points, bands at 3 k-points): 3.0 min on 16 vCPUs (Intel Xeon).", "Together these used 74 vCPU-minutes."]}}